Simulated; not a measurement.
{"title": "Mo dissolved in Al₃Sc", "series": ["Guests in Al₃Sc, on the Al site", "Guests in Al₃Sc, on the Sc site", "Mo in intermetallic compounds, on a host atom's site"], "method": "Plane-wave PAW DFT in our DFT code, in a neutral periodic cell of the ideal crystal, of fixed size, at 0 K, with no zero-point energy or spin–orbit coupling. The learned potential PET-OMat-S 1.0 proposed starting structures, and gives none of the values. r²SCAN relaxed them with quicker settings: a 2×2×2 k-mesh, a smearing of 0.2 eV, coarser grids, larger cores for a host's late metals, and plane waves that fade out around 390 eV. r²SCAN's energies are single points at those structures, on a 6×6×6 mesh (interpolated from a coarser one) with that cutoff at 450 eV and a search for lower electronic and magnetic states, and are extrapolated from a smearing of 0.1 eV to none. PBEsol, RPBE and optB86b-vdW gave single points on the coarse mesh, with spin only where r²SCAN has moments and with those structures stretched to each one's own lattice, and take r²SCAN's correction for the mesh.", "definitions": "A solution energy is that of putting one guest atom in the crystal, and is positive where that costs energy. The guest comes from body-centred cubic Mo. A removed host atom goes to a reservoir at either of two limits. Each is where the host meets that pure element (face-centred cubic Al; hexagonal close-packed Sc) or, if that comes first, where the other element's vacancies cost nothing. Each method has its own limits, which are named as in r²SCAN. These are outer bounds, which ignore antisites, the host's other compounds and any that the guest would form. A relaxation volume is by how much the defect would swell a free crystal, from the cell's pressure. The strain energy is roughly what that swelling would take off the solution energy, and hasn't been taken off. A route's highest saddle includes the making of any vacancy, and so is its activation energy in equilibrium, along its easiest direction. Routes and sites that aren't listed aren't compared, and may be lower.", "known_errors": "These solution energies haven't been checked against measurements. In compounds, activation energies were on average 51% off the measured ones, and 9 of 10 were too high. That misses our mark for the values. In tests, a final mesh 1.6 times as dense moved 9 solution energies by 0.03 eV on average (0.9% of their size, and 0.06 eV at most). Cells of twice the size moved 15 solution energies by 0.05 eV on average (1.4% of their size, and 0.19 eV at most). VASP in our DFT code's place moved 9 solution energies by 0.01 eV on average (0.3% of their size, and 0.03 eV at most).", "host": {"name": "Al₃Sc", "structure": "Cu₃Au type", "space_group": "Pm-3m (221)", "r²SCAN lattice constants, Å": [4.087, 4.087, 4.087], "r²SCAN bulk modulus, GPa": 94, "supercell": "108 sites, at least 12.26 Å from their images", "formation energy, eV per atom": {"r²SCAN": -0.49, "PBEsol": -0.47, "RPBE": -0.44, "optB86b-vdW": -0.48}, "r²SCAN mean Bader charges, e": {"Al": -0.42, "Sc": 1.26}, "r²SCAN chemical potentials, in eV from the pure elements'": {"Al-rich": {"Al": 0.0, "Sc": -1.96}, "Sc-rich": {"Al": -0.65, "Sc": 0.0}}}, "sites": {"on the Al site": {"solution energy, eV": {"against pure Al": {"r²SCAN": 0.84, "PBEsol": 0.92, "RPBE": 0.76, "optB86b-vdW": 0.9}, "Al-rich": {"r²SCAN": 0.84, "PBEsol": 0.92, "RPBE": 0.76, "optB86b-vdW": 0.9}, "Sc-rich": {"r²SCAN": 0.18, "PBEsol": 0.29, "RPBE": 0.18, "optB86b-vdW": 0.26}}, "agreement": "r²SCAN, PBEsol, RPBE and optB86b-vdW put its value against pure Al from 0.76 to 0.92 eV, a spread of 19% of r²SCAN's value.", "in r²SCAN": {"guest's nearest atoms' distances, Å": {"Al": [2.79, 2.79, 2.79, 2.79, 2.79, 2.79, 2.79, 2.79], "Sc": [2.92, 2.92, 2.92, 2.92]}, "guest's Bader charge, e": -1.32, "guest's Bader volume, Å³": 23.5, "guest's moment, μB": 0.0, "relaxation volume, Å³": 2.6, "those distances in the perfect crystal, Å": {"Al": [2.89, 2.89, 2.89, 2.89, 2.89, 2.89, 2.89, 2.89], "Sc": [2.89, 2.89, 2.89, 2.89]}, "guest's distance from the site, Å": 0.0, "largest move of a host atom, Å": 0.1, "strain energy of the fixed cell, eV": 0.0, "atoms around the guest (x y z from it, Å)": "Al 0.00 -1.96 1.99; Al -1.96 0.00 1.99; Al 0.00 1.96 1.99; Al 1.96 0.00 1.99; Al 0.00 -1.96 -1.99; Al -1.96 0.00 -1.99; Al 1.96 0.00 -1.99; Al 0.00 1.96 -1.99; Sc 2.06 -2.06 0.00; Sc -2.06 -2.06 0.00; Sc 2.06 2.06 0.00; Sc -2.06 2.06 0.00"}}, "on the Sc site": {"solution energy, eV": {"against pure Sc": {"r²SCAN": 1.64, "PBEsol": 1.68, "RPBE": 1.54, "optB86b-vdW": 1.75}, "Al-rich": {"r²SCAN": -0.32, "PBEsol": -0.21, "RPBE": -0.2, "optB86b-vdW": -0.17}, "Sc-rich": {"r²SCAN": 1.64, "PBEsol": 1.68, "RPBE": 1.54, "optB86b-vdW": 1.75}}, "agreement": "r²SCAN, PBEsol, RPBE and optB86b-vdW put its value against pure Sc from 1.54 to 1.75 eV, a spread of 13% of r²SCAN's value.", "in r²SCAN": {"guest's nearest atoms' distances, Å": {"Al": [2.84, 2.84, 2.84, 2.84, 2.84, 2.84, 2.84, 2.84, 2.84, 2.84, 2.84, 2.84]}, "guest's Bader charge, e": -1.25, "guest's Bader volume, Å³": 23.9, "guest's moment, μB": 0.0, "relaxation volume, Å³": -10.7, "those distances in the perfect crystal, Å": {"Al": [2.89, 2.89, 2.89, 2.89, 2.89, 2.89, 2.89, 2.89, 2.89, 2.89, 2.89, 2.89]}, "guest's distance from the site, Å": 0.0, "largest move of a host atom, Å": 0.05, "strain energy of the fixed cell, eV": 0.02, "atoms around the guest (x y z from it, Å)": "Al 0.00 -2.01 2.01; Al -2.01 -2.01 0.00; Al -2.01 0.00 2.01; Al 2.01 -2.00 0.00; Al 2.01 0.00 2.01; Al 0.00 2.01 2.00; Al 0.00 -2.00 -2.01; Al -2.01 2.01 0.00; Al -2.01 0.00 -2.01; Al 2.01 2.01 0.00; Al 2.01 0.00 -2.01; Al 0.00 2.01 -2.01"}}}, "compared": {"Al-rich": {"lowest of these sites": {"r²SCAN": "Sc site", "PBEsol": "Sc site", "RPBE": "Sc site", "optB86b-vdW": "Sc site"}, "each route's highest saddle over the guest on its lowest site, eV": {"by Al vacancies": {"r²SCAN": 4.58, "PBEsol": 4.51, "RPBE": 4.1, "optB86b-vdW": 4.31}}}, "Sc-rich": {"lowest of these sites": {"r²SCAN": "Al site", "PBEsol": "Al site", "RPBE": "Al site", "optB86b-vdW": "Al site"}, "each route's highest saddle over the guest on its lowest site, eV": {"by Al vacancies": {"r²SCAN": 2.77, "PBEsol": 2.76, "RPBE": 2.56, "optB86b-vdW": 2.6}}}}, "run_times": ["r²SCAN relaxation of the perfect supercell, in our DFT code (108 atoms): 33 s on 16 vCPUs (AMD EPYC).", "r²SCAN single points at the full cutoff, on the fine mesh with a search for lower electronic states, and on the coarse mesh, in our DFT code, 3 runs (108 atoms): 340 to 982 s each on 16 vCPUs (AMD EPYC).", "single points in PBEsol, RPBE, optB86b-vdW, in our DFT code, 3 runs (108 atoms): 67 to 126 s each on 8 vCPUs (AMD EPYC, Intel Xeon).", "relaxations of a reference crystal or molecule in each functional, in our DFT code, 8 runs (1 to 4 atoms): 5 to 20 s each on 8 vCPUs (AMD EPYC).", "a search for single sites' forms with the learned potential PET-OMat-S 1.0, which only proposes structures, 2 runs (108 atoms): 31 to 34 s each on 4 vCPUs (Intel Xeon).", "r²SCAN relaxations of one site, in our DFT code, 2 runs (108 atoms): 113 to 121 s each on 8 vCPUs (AMD EPYC)."]}